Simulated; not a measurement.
{"formula": "La3IrAl3Si2", "space_group": "P-62m", "property": "Mössbauer parameters", "of": {"nucleus": "193Ir"}, "method": {"name": "r²SCAN", "program": "dft", "known_error": "These runs use's own PAW data, which differ from the ground state's."}, "notes": ["Spin–orbit coupling is left out, which can move the gradients at and beside Ir. In our tests it moved some heavy elements' by next to nothing, and Bi's in Bi₂Se₃ by over half."], "values": {"sites": {"Ir": {"isomer_shift_mm_per_s": 0.72, "quadrupole_splitting_mm_per_s": 0.14, "Vzz_1e21_V_per_m2": 0.91, "asymmetry": 0, "Vzz_axis": "along c"}}}, "structure": {"cell": {"a": 7.255, "c": 4.374}, "sites": [["La", "3f", 0.4135, 0, 0], ["Ir", "1a", 0, 0, 0], ["Al", "3g", 0.7805, 0, 0.5], ["Si", "2d", "1/3", "2/3", 0.5]], "relaxed_in": "r²SCAN", "starting_structure": "a calculated one from the Alexandria database"}, "ground_state": {"method": "r²SCAN", "program": "dft", "energy_above_hull_meV_per_atom": 46, "magnetic_order": "none"}, "notes_on_the_results": {"notes": ["The parameters are for atoms at rest. Velocities are for the γ ray of 73 keV. The splitting has the sign of eQVzz, for the ground level's tabulated quadrupole moment Q of +751 mb (Stone, IAEA, INDC(NDS)-0833, 2021).", "By Löwdin's projections in the DFT code, Ir's d orbitals hold 8.01 electrons, and dxy + dx²−y² − (dxz + dyz)/2 − dz² is +0.16, with z along the axis of Vzz. These counts move charge from anions to cations, so they compare only between sites with like neighbours, and to about 0.03 electron. A positive imbalance makes Vzz more positive, but uneven p orbitals, which aren't counted, often outweigh it.", "The isomer shift is against Ir metal, from the density at the nucleus by a straight line that is fitted to the measured shifts of 7 sites. So few sites make the known error itself unsure, and five of them are complex ions, which we calculated in salts of our own choice."]}, "run_times": {"this_property": ["r²SCAN single point with electric field gradients (9 atoms, 2,736 k-points): 86 s on 4 vCPUs (Intel Xeon).", "r²SCAN single point with electric field gradients on a coarser k-mesh as a check (9 atoms, 1,215 k-points): 44 s on 4 vCPUs (Intel Xeon).", "r²SCAN single point (9 atoms, 539 k-points): 23 s on 4 vCPUs (AMD EPYC).", "Together these used 10 vCPU-minutes."]}}